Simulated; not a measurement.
{"formula": "BaSr4Au2O8", "space_group": "I4/mmm", "property": "point defect", "of": {"defect": "La on Ba's site"}, "method": {"name": "DD-RSH-CAM supercell at one k-point, with the atoms held where r²SCAN left them after a search in PBEsol, and corrected for its size", "program": "VASP 6.6.1, with our DFT code for the band gap and the permittivities, and pydefect 0.10.1 for the correction", "known_error": "Seventeen donors' levels were 0.19 eV from measured ones on average, but the six deeper than 0.1 eV were 0.4 off and the worst 1.7."}, "notes": ["Charges from +1 to −1 were calculated, in a supercell of 60 atoms whose images lie 10.7 Å apart. There, at one mean-value k-point, away from Γ, VASP relaxed ten defect structures with PBEsol, and then, with r²SCAN, the best at each charge that the defect held. A relaxation stops, often at its first step in the second functional, once it is predicted to gain under 4 meV more in the first or 8 meV in the second, and that gain is counted. One that runs out of steps may have up to 50 meV left. The size correction (after Kumagai and Oba) uses a static permittivity of 12.4 to 13.4 by axis.", "This La has its usual valence at a charge of +1, so at −1 the last electrons may be trapped on the host's atoms beside it. Only the nearest neighbours are listed, so longer bonds may be left out.", "The remaining notes are on the crystal's structure and ground state.", "In our tests on compounds of Rh, Ir, Pd, Pt or Au with oxygen or a halogen, the gap in r²SCAN was typically 30 to 50% narrower than HSE06's, which may itself be too wide."], "caution": "Some of these results are doubtful; see the notes after them.", "structure": {"cell": {"a": 8.434, "c": 6.584}, "sites": [["Ba", "2a", 0, 0, 0], ["Sr", "8h", 0.2784, 0.2784, 0], ["Au", "4d", 0, 0.5, 0.25], ["O", "16n", 0, 0.2603, 0.2432]], "relaxed_in": "r²SCAN", "starting_structure": "a calculated one, made by putting other elements into a structure from the Materials Project or the Crystallography Open Database and relaxing it with the learned potential PET-OMat"}, "values": {"host_band_gap_eV": 4.4, "stable_charges": [1, -1], "further_charges_may_be_stable": true, "transition_levels": [{"charges": "+1/-1", "above_valence_band_eV": 3.44, "below_conduction_band_eV": 0.96}]}, "ground_state": {"method": "r²SCAN", "program": "our DFT code", "energy_above_hull_meV_per_atom": 0, "magnetic_order": "none"}, "notes_on_the_results": {"notes": ["VASP then ran DD-RSH-CAM on four of the defect's structures and on the perfect cell, with the atoms held. Those are the states that were stable in r²SCAN or might become so, with any other spin that lay lowest in PBEsol but that neither of the two could hold, and the hybrid hasn't tested any other charge. The valence-band top is the perfect cell's highest level, moved by r²SCAN's step from its k-point to the true top, and the gap of 4.4 eV is DD-RSH-CAM's by our DFT code. These values leave out spin–orbit coupling, which narrows the ground state's gap by 0.04 eV. DD-RSH-CAM's share of exact exchange falls from 100% at short range to 23% at long range, which is the inverse of the crystal's electronic permittivity, and is half way between at 0.3 Å. Where a band edge is made of d levels whose shell isn't full, DD-RSH-CAM's gap can be far too wide: by 1 to 3 eV in the monoxides from MnO to NiO (Liu et al., 2020, J. Phys.: Condens. Matter 32, 015502). In our tests it is 0.7 eV too wide in TiO₂, whose shell is empty, and in LiCoO₂, whose cobalt has no moment, it is 6.5 eV where HSE06 gives 4.2.", "As the Fermi level rises through the gap, the defect's charge goes from +1 to −1. (+1/−1) lies 3.44 eV above the valence-band top and 0.96 eV below the conduction-band bottom. It takes more than one electron at once, but there the charge 0 lies 0.01 eV higher, so near that a negative U isn't shown.", "Counting from the valence-band top, the study from r²SCAN's energies, in HSE06's gap of 3.0 eV, has (+1/0) at 2.33 eV. That puts (+1/0) 0.69 eV below HSE06's conduction-band bottom. That study's energy at a charge of 0 isn't plain r²SCAN's, whose self-interaction tends to spread a carrier. The trapped electron's energy is taken from its orbital, as calculated in the same structure without that carrier. Not all of that study's levels are settled.", "At a charge of +1, it has 8 O at 2.57 to 2.62 Å, where Ba had 8 O at 2.72 Å. At a charge of −1, it has 8 O at 2.17 to 2.89 Å, where Ba had 8 O at 2.72 Å.", "With self-interaction taken out, the study in r²SCAN traps an electron 0.69 eV from the conduction-band bottom, at a charge of 0. Methods can differ by half an eV or more on such a carrier, even on one structure.", "Where La has a partly filled d or f shell, its levels are less sure, since its structures and spins come from semilocal functionals, and a hybrid too can misplace such a shell. At a charge of −1 the extra electrons spread widely from each of the search's usual starting structures that settled in PBEsol, whose conduction band lies too low. So three distorted starting structures were relaxed again at a k-point where that band lies 0.30 eV higher. The lowest structure that kept those electrons localised was relaxed in r²SCAN at the usual k-point, and kept them there too.", "No starting structure put a second electron into the first one's distortion, so a state with two may lie lower than any here, which would deepen its level or add one."]}, "run_times": {"this_property": ["Our DFT code, r²SCAN DFPT permittivity and Born charges with their ground state (15 atoms, 4×4×4 k-mesh, further k-points of its own for the field's response): 28 s on 16 vCPUs (AMD EPYC).", "Our DFT code, RPA@r²SCAN dielectric matrix at one q-point with its ground state (15 atoms, 3 k-points, 977 empty bands, 150 eV screening cutoff): 17 s on 16 vCPUs (Intel Xeon).", "Our DFT code, DD-RSH-CAM single point (15 atoms, 45 k-points): 27 s on 16 vCPUs (AMD EPYC).", "Our DFT code, DD-RSH-CAM's screened stand-in single point with band energies (15 atoms, 45 k-points, bands at 1 k-point): 37 s on 16 vCPUs (AMD EPYC).", "Our DFT code, r²SCAN single point (15 atoms, 45 k-points): 9 s on 4 vCPUs (Intel Xeon).", "Our DFT code, HSE06 single point with band energies (15 atoms, 45 k-points, bands at 1 k-point): 44 s on 16 vCPUs (AMD EPYC).", "Our DFT code, r²SCAN single point with band energies (15 atoms, 5×5×5 k-mesh, bands at 4 k-points): 12 s on 4 vCPUs (Intel Xeon).", "Our DFT code, r²SCAN DFPT Γ-point phonons, permittivity and Born charges with their ground state (15 atoms, 4×4×4 k-mesh, further k-points of its own for the field's response): 43 s on 16 vCPUs (AMD EPYC).", "pydefect, finite-size charge corrections, 16 runs: 2 to 3 s each on 4 vCPUs, summing to 40 s.", "Its runs, timed or not, include those on the perfect crystal, and the semilocal search for the defect's structures."]}}